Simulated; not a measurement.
{"formula": "In6Br5Cl", "space_group": "Immm", "property": "spin–orbit splittings at the band edges", "method": {"name": "r²SCAN with spin–orbit coupling", "program": "dft", "known_error": "In our tests on 11 semiconductors with no atom heavier than tellurium, r²SCAN's split-off energies were typically 5% under the measured ones (in Carrier and Wei, arXiv:cond-mat/0403409), while its gaps are usually too narrow, and its spin splittings have had only one test against measurement (Sakano et al., arXiv:1205.3005)."}, "notes": ["The bands, and so the gap, were made self-consistent with spin–orbit coupling, with no atom moved.", "The crystal has an inversion, which with time reversal keeps every level twofold, so no band's spins are split.", "Coordinates of k are in the reciprocal axes of the conventional cell.", "The remaining notes are on the crystal's structure and ground state.", "The gap of a halide in r²SCAN+rVV10 is typically 25 to 35% too narrow, by our tests."], "values": {"r²SCAN_gap_without_the_coupling_eV": 1.21, "r²SCAN_gap_with_the_coupling_eV": 1.11, "valence_top_at": "zone-boundary point k = (0, 0, 1)", "conduction_bottom_at": "Γ", "valence_spin_splitting_meV": 0, "valence_spin_splitting_coefficient_α_eV_Å": 0, "conduction_spin_splitting_meV": 0, "conduction_spin_splitting_coefficient_α_eV_Å": 0}, "structure": {"cell": {"a": 5.52, "b": 7.796, "c": 16.534}, "sites": [["In", "4g", 0, 0.2571, 0], ["In", "8l", 0, 0.246, 0.3363], ["Br", "2b", 0, 0.5, 0.5], ["Br", "4i", 0, 0, 0.1652], ["Br", "4j", 0.5, 0, 0.3317], ["Cl", "2c", 0.5, 0.5, 0]], "relaxed_in": "r²SCAN+rVV10", "starting_structure": "a calculated one from the Alexandria database"}, "ground_state": {"method": "r²SCAN+rVV10", "program": "dft", "energy_above_hull_meV_per_atom": 52, "magnetic_order": "none"}, "notes_on_the_results": {"notes": ["Without the coupling, neither edge is a threefold level that lies clear of the other bands, so no split-off energy is given.", "The remaining notes are on the crystal's structure and ground state.", "The crystal's relaxation began in space group C2/m with 12 atoms in the primitive cell, and ended within 0.03 Å of the higher symmetry of space group Immm."]}, "run_times": {"this_property": ["r²SCAN single point, 2 runs (12 atoms): 9 s (24 k-points) and 40 s (120 k-points) on 4 vCPUs (Intel Xeon).", "r²SCAN single point with band energies (12 atoms, 24 k-points, bands at 69 k-points): 7 s on 16 vCPUs (Intel Xeon).", "r²SCAN single point with band energies (12 atoms, 24 k-points, bands at 21 k-points): 16 s on 4 vCPUs (Intel Xeon).", "r²SCAN+SOC single point with band energies (12 atoms, 24 k-points, with a search for the band edges over many further k-points): 26 s on 16 vCPUs (Intel Xeon).", "Together these used 13 vCPU-minutes."]}}